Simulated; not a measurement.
{"formula": "KCa2IO6", "space_group": "Pmn2_1", "property": "electric field gradients and quadrupole couplings", "method": {"name": "r²SCAN", "program": "dft", "known_error": "In our tests on 74 crystals, 83 quadrupole couplings of various elements lay typically 10% from the measured ones, and within 25% four times in five, though small ones can be far off."}, "notes": ["The gradients are for atoms at rest. Vzz is the tensor's principal value of largest size. A coupling is the size of eQVzz/h, for the isotope's tabulated quadrupole moment Q (Stone, IAEA, INDC(NDS)-0833, 2021). A site's number counts its element's sites in the structure's order.", "Spin–orbit coupling is left out, which can move the gradients at and beside I. In our tests it moved some heavy elements' by next to nothing, and Bi's in Bi₂Se₃ by over half.", "The remaining notes are on the crystal's structure and ground state.", "The gap in r²SCAN is typically 20 to 30% too narrow, by our tests."], "caution": "The crystal's structure or ground state is in some doubt; see the notes after the results.", "values": {"sites": {"K": {"Vzz_1e21_V_per_m2": -5.83, "asymmetry": 0.06, "isotope": "39K", "quadrupole_coupling_size_MHz": 8.5, "highest_NQR_line_MHz": 4.25}, "Ca": {"Vzz_1e21_V_per_m2": -2.3, "asymmetry": 0.7, "isotope": "43Ca", "quadrupole_coupling_size_MHz": 2.27, "highest_NQR_line_MHz": 0.462}, "I": {"Vzz_1e21_V_per_m2": -1.78, "asymmetry": 0.28, "Vzz_axis": "towards a neighbouring O", "isotope": "127I", "quadrupole_coupling_size_MHz": 29.6, "highest_NQR_line_MHz": 8.74}, "O1": {"Vzz_1e21_V_per_m2": 13.7, "asymmetry": 0.04, "isotope": "17O", "quadrupole_coupling_size_MHz": 8.48, "highest_NQR_line_MHz": 2.54}, "O2": {"Vzz_1e21_V_per_m2": 13.5, "asymmetry": 0.03, "isotope": "17O", "quadrupole_coupling_size_MHz": 8.37, "highest_NQR_line_MHz": 2.51}, "O3": {"Vzz_1e21_V_per_m2": 13.9, "asymmetry": 0.06, "isotope": "17O", "quadrupole_coupling_size_MHz": 8.58, "highest_NQR_line_MHz": 2.57}, "O4": {"Vzz_1e21_V_per_m2": 13.8, "asymmetry": 0.06, "isotope": "17O", "quadrupole_coupling_size_MHz": 8.53, "highest_NQR_line_MHz": 2.56}}}, "structure": {"cell": {"a": 8.502, "b": 5.636, "c": 6.089}, "sites": [["K", "2a", 0, 0.2343, 0], ["Ca", "4b", 0.2166, 0.2545, 0.4929], ["I", "2a", 0, 0.7541, 0.4903], ["O", "2a", 0, 0.0404, 0.6435], ["O", "2a", 0, 0.4692, 0.3347], ["O", "4b", 0.1571, 0.6221, 0.6745], ["O", "4b", 0.1573, 0.8859, 0.306]], "relaxed_in": "r²SCAN", "starting_structure": "a guess, made by putting other elements into another crystal's structure, and relaxing or resizing it with learned potentials"}, "ground_state": {"method": "r²SCAN", "program": "dft", "energy_above_hull_meV_per_atom": 0, "magnetic_order": "none"}, "notes_on_the_results": {"notes": ["By Löwdin's projections, I's p orbital along the axis of Vzz holds 0.81 electrons, and the two across it 0.83 each on average. These counts move charge from anions to cations, so they compare only between sites with like neighbours, and to about 0.03 electron. In our tests an imbalance of under 0.2 electron followed the gradient poorly.", "The remaining notes are on the crystal's structure and ground state.", "Learned potentials relaxed some other structures of this formula and put them higher, and DFT didn't calculate them, so one may still be lower."]}, "run_times": {"this_property": ["r²SCAN single point with electric field gradients (20 atoms, 144 k-points): 55 s on 4 vCPUs (Intel Xeon).", "r²SCAN single point (20 atoms, 144 k-points): 1.9 min on 4 vCPUs (Intel Xeon).", "Together these used 11 vCPU-minutes."]}}